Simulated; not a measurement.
{"formula": "MgTa2Ir3Sb3", "space_group": "Cc", "property": "point defect", "of": {"defect": "Sn on Sb's site", "site": ["Sb", "4a", 0.2508, 0.2468, 0.2578]}, "method": {"name": "HSE06 supercell at one k-point, with the atoms held where r²SCAN left them after a search in PBEsol, and corrected for its size", "program": "VASP 6.6.1, with our DFT code for the band gap and the permittivities, and pydefect 0.10.1 for the correction"}, "notes": ["Only the nearest neighbours are listed, so longer bonds may be left out."], "caution": "Some of these results are doubtful; see the notes after them.", "structure": {"cell": {"a": 7.608, "b": 13.17, "c": 7.614, "beta": 109.51}, "sites": [["Mg", "4a", 0, 0.0856, 0], ["Ta", "4a", 0.0027, 0.2517, 0.5052], ["Ta", "4a", 0.0048, 0.4168, 0.0051], ["Ir", "4a", 0.3644, 0.4065, 0.1145], ["Ir", "4a", 0.3721, 0.2402, 0.6373], ["Ir", "4a", 0.3969, 0.0833, 0.1368], ["Sb", "4a", 0.2417, 0.0774, 0.7565], ["Sb", "4a", 0.2508, 0.2468, 0.2578], ["Sb", "4a", 0.2662, 0.4198, 0.7488]], "relaxed_in": "r²SCAN", "starting_structure": "a calculated one from the Open Quantum Materials Database"}, "values": {"host_band_gap_eV": 1.52, "stable_charges": [0, -1], "transition_levels": [{"charges": "0/-1", "above_valence_band_eV": null, "below_conduction_band_eV": null}]}, "ground_state": {"method": "r²SCAN", "program": "our DFT code", "energy_above_hull_meV_per_atom": 0, "magnetic_order": "none"}, "notes_on_the_results": {"notes": ["Charges from +1 to −1 were calculated, in a supercell of 54 atoms whose images lie 9.8 Å apart. There, at one mean-value k-point, away from Γ, VASP relaxed ten defect structures with PBEsol, and then, with r²SCAN, the best at each charge that the defect held. A relaxation stops, often at its first step in the second functional, once it is predicted to gain under 4 meV more in the first or 8 meV in the second, and that gain is counted. One that runs out of steps may have up to 50 meV left. The size correction (after Kumagai and Oba) uses a static permittivity of 22 to 23 by axis. Of three sites it is on the one that is lowest at a charge of −1, by 0.04 and 0.07 eV in PBEsol. Its other charges were started only there, and on another site its levels may differ.", "VASP then ran HSE06 on two of the defect's structures and on the perfect cell, with the atoms held. Those are the states that were stable in r²SCAN or might become so, and the hybrid hasn't tested any other charge. The valence-band top is the perfect cell's highest level, moved by r²SCAN's step from its k-point to the true top, and the gap of 1.5 eV is HSE06's by our DFT code. These values leave out spin–orbit coupling, which narrows the ground state's gap by 0.10 eV.", "A carrier is widely spread in the hybrid. In so small a cell its exchange with itself and the size correction then make its level too deep, so that isn't settled. In our tests such acceptors came out 0.15 to 0.35 eV deeper than measured.", "As the Fermi level rises through the gap, the defect's charge goes from 0 to −1. (0/−1) isn't settled, and came out 0.13 eV above the valence-band top and 1.39 eV below the conduction-band bottom. No positive state was found to be stable in the gap.", "Counting from the valence-band top, the study from r²SCAN's energies, in the same gap, has (0/−1) shallow, about 0.04 eV from the valence-band top by a hydrogen-like model.", "At a charge of −1, it has 4 Ir at 2.67 to 2.75 Å, 2 Mg at 3.05 Å and 4 Ta at 3.06 to 3.12 Å, where Sb had 4 Ir at 2.64 to 2.72 Å, 2 Mg at 3.08 Å and 4 Ta at 3.08 to 3.14 Å. At a charge of 0, with one unpaired electron and 38% of the atoms' spin on two Ir and three Ta, it has 4 Ir at 2.67 to 2.75 Å, 2 Mg at 3.04 to 3.07 Å and 4 Ta at 3.06 to 3.12 Å, where Sb had 4 Ir at 2.64 to 2.72 Å, 2 Mg at 3.08 Å and 4 Ta at 3.08 to 3.14 Å.", "At a charge of 0 a carrier has a wide orbital, which in so small a cell gains up to 0.12 eV too much by exchange with itself, so it may be bound that much less.", "The remaining notes are on the crystal's structure and ground state.", "Without spin–orbit coupling, a narrow gap in r²SCAN of a compound of Sb, Te, Hg or Tl can be too wide as well as too narrow."], "on_the_method": {"known_error": "Only two deep acceptors' levels were checked, which were 0.06 and 0.13 eV deeper than measured."}}, "run_times": {"this_property": ["Our DFT code, r²SCAN single point (18 atoms, 3×3×3 k-mesh): 22 s on 4 vCPUs (Intel Xeon).", "Our DFT code, HSE06 single point with band energies (18 atoms, 36 k-points, bands at 2 k-points): 4.2 min on 16 vCPUs (Intel Xeon).", "Our DFT code, r²SCAN single point with band energies (18 atoms, 63 k-points, bands at 4 k-points): 38 s on 4 vCPUs (Intel Xeon).", "Our DFT code, r²SCAN DFPT Γ-point phonons, permittivity and Born charges with their ground state (18 atoms, 4×4×4 k-mesh, further k-points of its own for the field's response): 5.5 min on 16 vCPUs (Intel Xeon).", "pydefect, finite-size charge corrections, 10 runs: 1 to 4 s each on 4 vCPUs, summing to 22 s.", "Its runs, timed or not, include those on the perfect crystal, and the semilocal search for the defect's structures."]}}